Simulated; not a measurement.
{"formula": "La3FeSn", "space_group": "Pm-3m", "property": "optical response and colour of a metal", "method": {"name": "r²SCAN", "program": "dft", "known_error": "In our tests on 21 metals, its reflectance near 633 nm missed the measured one by 4 percentage points in the median, but by 19 to 28 in copper, TiN and AuAl₂, and in an earlier test by 38 in VN."}, "notes": ["The spectrum is that of independent particles, without local fields or spin–orbit coupling. The free electrons' damping isn't calculated, but taken as 0.1 eV. The transitions between bands are smeared by 0.1 eV, and their lifetimes, which would smooth peaks and dips, are left out.", "A reflectance is a flat surface's at normal incidence, and the colour is that of its mirror reflection in daylight. They and ε are means over polarisations. The film is free-standing and has that mean ε, and the sunlight is AM1.5G. The sphere is far smaller than the wavelength, and a value for a range is a mean over photon energy. The dip is the lowest clear local minimum from 390 to 750 nm, and its place is only rough.", "r²SCAN misplaces the f levels of La, so the transitions from or to them are unreliable.", "The lowest plasmon is taken as the first energy at which ε₁ rises through zero with an ε₂ under 2, or under 5 if that zero is sharp. The strongest peak of energy loss can lie far higher. Over 8 eV ε₁ often grazes zero, so the plasmon can be many eV wide, and another zero could have counted. Its energy hasn't been tested against measurement.", "The remaining notes are on the crystal's structure and ground state.", "r²SCAN puts the magnetic metals Cr, Fe and Co too low in energy beside many of their compounds, so one that has been made can seem unstable, most of all where that element is among its competing phases."], "caution": "The crystal's structure or ground state is in some doubt; see the notes after the results.", "structure": {"cell": {"a": 5.229}, "sites": [["La", "3c", 0, 0.5, 0.5], ["Fe", "1b", 0.5, 0.5, 0.5], ["Sn", "1a", 0, 0, 0]], "relaxed_in": "r²SCAN", "starting_structure": "a calculated one from the Alexandria database"}, "values": {"unscreened_plasma_energy_of_free_electrons_eV": 3.9, "lowest_plasmon_eV": 9.87, "interband_onset_eV": null, "reflectance_percent": {"450 nm": 50, "550 nm": 52, "633 nm": 49, "650 nm": 49}, "permittivity_at_633_nm": {"ε1": 6.7, "ε2": 20}, "dip_in_reflectance": {"wavelength_nm": 470, "reflectance_percent": 48}, "interband_ε2": {"0.5 eV": 42, "0.75 eV": 26, "1 eV": 22, "1.25 eV": 23, "1.5 eV": 24, "2 eV": 21, "3 eV": 22, "5 eV": 6.9}, "colour_CIELAB": {"L*": 77, "a*": 0, "b*": 1, "C*": 1}, "sunlight_absorbed_by_an_opaque_piece_percent": 46, "daylight_through_a_10_nm_film_percent": 22, "absorption_of_a_small_sphere_in_water_um2_per_um3": {"400 to 700 nm": 12, "700 to 1350 nm": 5.3}, "mean_interband_ε2_from_800_to_2500_nm": 26}, "ground_state": {"method": "r²SCAN", "program": "dft", "energy_above_hull_meV_per_atom": 102, "magnetic_order": "none"}, "notes_on_the_results": {"notes": ["The mean ε₁ first rises through zero at 0.91 eV, but with an ε₂ of 23 that is too damped to count as a plasmon. The lowest zero that is sharp, or has little loss, is the plasmon at 9.87 eV.", "Up to 8 eV, the mean ε₂ of the transitions between bands has local peaks of 44 at 0.4 eV and 23 at 3.0 eV. It is already over 1 at 0.3 eV, the lowest energy that is looked at, so no onset is given. A clear window, in which it stays under 1 just above the plasmon, is looked for only where the plasmon lies under 5 eV.", "The absorption of a small sphere of it in water has no strong, clear peak between 0.5 and 5 eV, but rises to 64 μm² per μm³ by 5 eV. The sphere's plasmon needs ε₁ near −3.5 and a small ε₂.", "The remaining notes are on the crystal's structure and ground state.", "Another structure of this formula, one from OQMD in space group Pm, lies 7 meV per atom below the crystal."]}, "run_times": {"this_property": ["r²SCAN single point with independent-particle optics (5 atoms, 500 k-points, 114 bands, k·p interpolation between the k-points): 34 s on 4 vCPUs (AMD EPYC)."]}}